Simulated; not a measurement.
{"formula": "Pb3O4", "space_group": "P4_2/mbc", "property": "large polarons", "method": {"name": "r²SCAN, by Fröhlich's model and Feynman's solution of it, from the band masses, the Born charges and the vibrations at Γ", "program": "dft", "known_error": "In our tests on six simple semiconductors and halides, the electrons' coupling lay within 20% of the value that follows from measurements in five (listed by Devreese, arXiv:cond-mat/0004497) and was half of it in CuCl (whose measured phonon we took from memory), and holes, edges of d or f bands and compounds of Pb, Bi or Po weren't tested."}, "notes": ["Spin–orbit coupling is left out. Where the edge is made of the p, d or f levels of Pb, it can change a mass severalfold, and the other values change with the mass.", "Masses are in electron masses, at the polar phonons' energy from each band edge, and α is the Fröhlich coupling. The model leaves out short-range forces, which can trap a carrier whatever its α.", "The remaining notes are on the crystal's structure and ground state.", "The gap in r²SCAN is typically 20 to 30% too narrow, by our tests."], "caution": "Some of these results are doubtful; see the notes after them.", "structure": {"cell": {"a": 8.904, "c": 6.628}, "sites": [["Pb", "4d", 0, 0.5, 0.25], ["Pb", "8h", 0.1453, 0.1642, 0], ["O", "8g", 0.329, 0.829, 0.25], ["O", "8h", 0.0946, 0.6341, 0]], "relaxed_in": "r²SCAN", "starting_structure": "a measured one from the Crystallography Open Database"}, "values": {"electron_frohlich_coupling": 1.53, "electron_polaron_binding_meV": 65, "electron_polaron_mass_m_e": 0.53, "hole_frohlich_coupling": 2.92, "hole_polaron_binding_meV": 126, "hole_polaron_mass_m_e": 2.5, "mean_longitudinal_polar_phonon_meV": 42}, "ground_state": {"method": "r²SCAN", "program": "dft", "energy_above_hull_meV_per_atom": 0, "magnetic_order": "none"}, "notes_on_the_results": {"notes": ["ε∞ is 5.26 and ε₀ is 15.6, and 1/ε∞ − 1/ε₀, as a mean over directions, is 0.126. The longitudinal polar modes that screen most lie between 11 and 69 meV. One mean stands for them only roughly.", "Electrons, at Γ: the conductivity mass is 0.40, and α uses ⟨√m⟩² = 0.40. Summed over the polar modes, α is 1.53, and with a mean phonon of 42 meV the length √(ħ/2mω) is 15.2 Å. The polaron is bound by 64.9 meV, and its mass is 0.53.", "Holes, at M: the conductivity mass is 1.3, and α uses ⟨√m⟩² = 1.4, over 2 bands. Summed over the polar modes, α is 2.92, and with a mean phonon of 41 meV the length √(ħ/2mω) is 8.0 Å. The polaron is bound by 126 meV, and its mass is 2.5. The bands' mixing, which is left out, would make the polaron heavier. By direction and band, the masses run from about 0.67 to 5.3 or more, so one mass stands for them only roughly."]}, "run_times": {"this_property": ["r²SCAN DFPT Γ-point phonons, permittivity and Born charges with their ground state (28 atoms, 36 k-points, 288-point k-mesh for the field's response in a reduced basis): 14 min on 16 vCPUs (AMD EPYC).", "r²SCAN single point with band energies, 2 runs (28 atoms, 16 k-points, bands at 49 k-points): 15 to 16 s each on 16 vCPUs (AMD EPYC).", "Together these used 3.9 vCPU-hours."]}}